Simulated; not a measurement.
{"formula": "Ta2Au", "space_group": "P4_2/mnm", "property": "surface energy and work function", "of": {"face": "(1 1 0)", "terminations": ["Ta6Au2, with TaAu2 at 1.46 Å beneath it as cut", "TaAu2, with Ta2Au2 at 0.91 Å beneath it as cut"]}, "method": {"name": "r²SCAN on a slab", "program": "dft", "known_error": "In our r²SCAN tests, work functions were 0.2 eV too low on average and up to 0.7 (37 faces of 16 crystals), and five elements' mean surface energies within 21% of measurement; compounds' are untested."}, "notes": ["The surface stress is rough: in our test on one face of a metal, it went from 0.8 to 1.9 N/m with the mesh and the thickness.", "The slab's two sides differ, so its energy and stress are their means, and any pair of numbers is in the order of the terminations.", "The slab is bare and stoichiometric. A learned potential (PET-OMat) chose its cut and starting positions, from which r²SCAN relaxed it, with its middle held. A reconstruction may have been missed, and no other thickness was tried.", "The values leave out spin–orbit coupling.", "The remaining notes are on the crystal's structure and ground state.", "A real form can lie above another if it is made at high pressure or temperature. DFT can also misrank two forms, as r²SCAN puts rutile above anatase, and hcp Co above bcc."], "values": {"mean_surface_energy_J_per_m2": 2.35, "work_function_eV": [4.36, 4.74], "mean_tensile_surface_stress_averaged_over_directions_N_per_m": 1.5, "outer_atoms_move_out_from_slab_middle_A": [{"Au": 0.06, "Ta": {"least": -0.3, "greatest": -0.19}}, {"Ta": -0.4, "Au": 0.01}]}, "structure": {"cell": {"a": 10.057, "c": 5.2}, "sites": [["Ta", "4f", 0.3957, 0.3957, 0], ["Ta", "8i", 0.1288, 0.4647, 0], ["Ta", "8j", 0.1828, 0.1828, 0.2499], ["Au", "2a", 0, 0, 0], ["Au", "8i", 0.0639, 0.7326, 0]], "relaxed_in": "r²SCAN", "starting_structure": "a calculated one from the Materials Project", "slab": {"atoms": 60, "thickness_A": 14.2, "surface_cell": {"a": 5.2, "b": 14.22, "gamma": 90.0}}}, "ground_state": {"method": "r²SCAN", "program": "dft", "energy_above_hull_meV_per_atom": 71, "magnetic_order": "none"}, "notes_on_the_results": {"notes": ["The cut breaks 25.7 Ta–Ta (2.77 to 3.26 Å), 21.6 Ta–Au (2.90 to 3.10 Å) and 8.1 Au–Au (2.76 to 2.89 Å) bonds per nm², for the two new faces together.", "Another cut of this face gives 2.38 J/m², as the mean of its two sides.", "The remaining notes are on the crystal's structure and ground state.", "Another structure of this formula, one from OQMD in space group Fmmm, lies 38 meV per atom below the crystal."]}, "run_times": {"this_property": ["The learned potential PET-OMat, first guess at the structure, which DFT may not use (30 atoms): 12 s on 4 vCPUs (AMD EPYC).", "The learned potential PET-OMat, screening and relaxations of candidate slabs, 4 runs: from 38 s (at most 112 atoms, 1 face) to 2.6 min (at most 112 atoms, 8 faces) on 16 vCPUs, summing to 6.8 min.", "r²SCAN relaxation in a fixed cell (60 atoms, 21 k-points, cell with vacuum, 6 steps): 6 s on one H100 GPU.", "r²SCAN relaxation in a fixed cell, 2 runs (60 atoms, cell with vacuum): 92 s (16 k-points, 8 steps) and 3.1 min (21 k-points, 7 steps) on 16 vCPUs (AMD EPYC).", "r²SCAN single point, 5 runs: from 3.5 min (30 atoms, 468 k-points) to 4.6 min (30 atoms, 462 k-points) on 4 vCPUs, summing to 21 min.", "r²SCAN single point (60 atoms, 44 k-points, cell with vacuum): 7 s on one H100 GPU.", "r²SCAN relaxation in a fixed cell, 2 runs (60 atoms, cell with vacuum): 48 s (16 k-points, 6 steps) and 9.8 min (28 k-points, 8 steps) on 16 vCPUs.", "r²SCAN single point, 2 runs (60 atoms, cell with vacuum): 3.0 min (36 k-points) and 6.8 min (66 k-points) on 16 vCPUs (Intel Xeon).", "Together these used 9.9 vCPU-hours and 13 s of an H100.", "These runs were for 5 cuts of its faces together."]}}